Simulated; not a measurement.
{"formula": "TaW2Se4S2", "space_group": "R3m", "property": "Bader charges", "method": {"name": "r²SCAN+rVV10, with Bader's analysis of the density", "program": "our DFT code", "known_error": "In our tests on over 100 crystals, our DFT code's and VASP's mean charges of an element differed by 0.01 e in the median, and by about 0.3 e at most, in perchlorates, where our DFT code's match a calculation with all the electrons."}, "notes": ["A Bader charge is not an oxidation state: in a salt it's usually smaller, and in an alloy it also counts how the atoms share the space.", "Our own script averages the atoms' charges, and gives any maximum of the density on a bond between two like atoms of a non-metal or metalloid to those atoms.", "Electrons between the atoms, as in an electride, count as an atom's unless the density has a maximum there.", "The values leave out spin–orbit coupling."], "caution": "The crystal's structure or ground state is in some doubt; see the notes after the results.", "structure": {"cell": {"a": 3.311, "c": 57.522}, "sites": [["Ta", "3a", 0, 0, 0], ["W", "3a", 0, 0, 0.2238], ["W", "3a", 0, 0, 0.4438], ["Se", "3a", 0, 0, 0.0816], ["Se", "3a", 0, 0, 0.1393], ["Se", "3a", 0, 0, 0.5283], ["Se", "3a", 0, 0, 0.586], ["S", "3a", 0, 0, 0.3062], ["S", "3a", 0, 0, 0.3605]], "relaxed_in": "r²SCAN+rVV10", "starting_structure": "a calculated one from the Alexandria database"}, "values": {"mean_charges_e": {"Ta": 1.85, "W": 1.18, "Se": -0.57, "S": -0.95}, "mean_basin_volumes_Å3": {"Ta": 12.5, "W": 14.3, "Se": 23.7, "S": 23.0}}, "ground_state": {"method": "r²SCAN+rVV10", "program": "our DFT code", "energy_above_hull_meV_per_atom": 8, "magnetic_order": "ferromagnetic", "kind_of_order_is_decided_in_this_method": false}, "notes_on_the_results": {"notes": ["The remaining notes are on the crystal's structure and ground state.", "The crystal's relaxation moved far from the starting structure.", "The crystal's relaxation began in space group P3m1 with 9 atoms in the primitive cell, and didn't keep that symmetry.", "The magnetic order is undecided, since the lowest states are too close to rank with confidence. DFT often gives a metal weak moments that the real one lacks, so this one's may not be real."]}, "run_times": {"this_property": ["Our DFT code, r²SCAN+rVV10 single point with Bader charges (9 atoms, 512 k-points, spin-polarised): 6.7 min on 16 vCPUs (AMD EPYC)."]}}